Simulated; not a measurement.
{"material": "amorphous SiO₂/largely crystalline HfO₂ with an oxide layer of 50% Ge and 50% La", "family": "dipole layers between amorphous silica and largely crystalline hafnia", "design": {"dopant": "Ge", "codopant": "La", "share": 50}, "added_cations_1e14_per_cm2": {"Ge": 3.63, "La": 3.63}, "method": "Learned potentials made this structure. NEP89 quenched the two films, and PET-MAD relaxed them, and then, with every mass set to 25 u, melted the middle of the stack at 5000 K, held it at 3200 K for 4.5 ps, cooled it to 1400 K in 9 ps and then to 100 K, and relaxed it. r²SCAN at 500 eV (PAW, Γ point, dipole correction) then relaxed it for up to 12 steps, towards 0.12 eV/Å. Atoms tagged 0 stayed where the potentials put them, and those tagged 2 moved as one body. The undoped stacks' and crystalline oxides' values were calculated beforehand in the DFT code, with the same PAW files. A threshold shift is the vacuum step of a blank, which is the same stack with a layer of HfO₂, less this stack's.", "check_against_measurements": "This method missed its check: for six elements, differences between mean shifts were 0.32 V off, where 0.25 was allowed and predicting no change gives 0.44. That supports a large change's direction, and not its size. The other quantities are unchecked. No measured shift was compared for Ge.", "limits": "There is no silicon channel, gate metal or fixed charge, and the layer was put at the interface by hand. The potentials have no explicit long-range electrostatics. PET-MAD's energies favour large dipoles more than r²SCAN's do, so it probably exaggerates differences between layers. The slab's free faces can set its gap. The melt's height is fixed by an assumed volume for each oxide, which the added thickness mostly repeats.", "note": "This is one small glass. Its step scatters from glass to glass by 0.6 to 1.2 V, depending on the layer, so only the mean of many is a prediction. A state's shares are as the DFT code divides it among the atoms, and another division would give other shares.", "zero_of_the_shifts": "The blank only adds HfO₂ to HfO₂, which should shift nothing, yet its vacuum step lies 0.26 ± 0.05 V from that of the stack with no layer, for an unknown cause. So the zero of these shifts is unsure by about that much, and those from the blank were mostly more negative than the measured ones.", "threshold_shift_of_all_cells_V": {"mean": -0.325, "standard_error": 0.071, "cells": 128, "mean_from_the_stack_with_no_layer": -0.06}, "r2SCAN": {"vacuum_step_hafnia_less_silica_eV": -1.801, "slab_gap_eV": 3.717, "highest_filled_state_shares": {"Si": 0.02, "O": 0.94, "Hf": 0.02, "La": 0.02, "Ge": 0.0}, "lowest_empty_state_shares": {"Si": 0.0, "O": 0.39, "Hf": 0.6, "La": 0.0, "Ge": 0.0}, "threshold_shift_V": -0.291, "largest_force_left_eV_per_angstrom": 0.105, "dopants": {"Ge": {"effective_coordination_number": 3.95, "oxygen_bond_angstrom": 1.753, "share_of_its_oxygens_on_Si": 0.21, "share_of_its_oxygens_on_Hf": 0.43}, "La": {"effective_coordination_number": 4.4, "oxygen_bond_angstrom": 2.341, "share_of_its_oxygens_on_Si": 0.53, "share_of_its_oxygens_on_Hf": 0.4}}, "Si_O_Si_bridges": 41, "oxygens_on_one_Si": 14, "O_O_bonds": 0}, "structure_from_the_learned_potentials": {"cell_angstrom": [10.5, 10.5, 29.0], "elements": "Si O Si Si Si O O O O Si O O Si O O O O O Si O O Si O O Si Si O Si O Si O O O O Si O O Si O Si O O O Si Si O Si Si Si O Si O O O Si O O O O O O O O Si O O O O O Si O O O Hf Hf Hf Hf Hf Hf O Hf O Hf O O O O O Hf Hf O O O O Hf O O O Hf O O O O O Hf O O O O Hf Hf Hf Hf O O O O O O O O Hf O Hf O O O Hf O O O O Hf O O O O Hf O Hf O O Hf O O La La O O O Ge O Ge Ge O La O O O O O O Ge O O La", "tags": "1111011000111011111000110010011000100100011110010011110001100100001101111212212111112121222112222111121212112122121122111121122111221122222212221111111111111111111111", "positions_angstrom": [[6.752, 9.35, 10.437], [6.542, 9.146, 12.003], [6.808, 8.148, 13.246], [2.281, 7.226, 9.318], [8.864, 7.868, 6.196], [10.114, 2.059, 11.801], [1.583, 6.052, 10.186], [5.533, 2.681, 6.533], [7.373, 4.471, 5.894], [2.384, 2.802, 8.749], [9.055, 3.053, 16.572], [9.114, 3.838, 10.142], [7.659, 3.22, 15.769], [10.433, 10.126, 8.424], [2.448, 8.428, 10.365], [8.822, 1.271, 9.63], [8.296, 8.851, 10.057], [3.637, 1.939, 9.478], [7.688, 7.578, 9.171], [9.747, 3.645, 5.245], [7.304, 3.575, 8.338], [9.928, 2.061, 5.625], [10.013, 5.436, 14.663], [8.744, 7.34, 16.498], [4.35, 5.27, 8.653], [6.373, 3.944, 7.044], [2.395, 9.514, 12.831], [0.784, 9.171, 7.412], [3.167, 4.187, 8.534], [1.788, 5.753, 11.814], [3.333, 5.506, 12.204], [6.188, 0.344, 5.515], [8.029, 0.079, 7.36], [1.421, 7.861, 8.098], [1.147, 1.862, 11.225], [2.064, 2.247, 7.286], [4.922, 0.519, 7.867], [6.932, 2.281, 13.18], [10.311, 8.581, 6.275], [8.949, 4.845, 6.026], [3.718, 6.763, 8.733], [0.818, 4.586, 12.288], [5.612, 3.235, 13.124], [8.477, 4.596, 8.887], [4.649, 0.675, 9.478], [1.906, 10.106, 6.729], [2.13, 1.106, 6.152], [8.877, 2.381, 10.786], [5.07, 1.144, 6.367], [5.334, 5.141, 7.385], [2.486, 9.761, 11.201], [3.944, 10.383, 10.788], [6.184, 0.303, 9.982], [7.965, 6.02, 9.517], [7.746, 10.481, 5.754], [3.649, 1.097, 5.569], [9.071, 6.394, 5.521], [5.209, 4.973, 9.978], [2.714, 7.848, 14.866], [9.815, 1.931, 7.254], [0.899, 1.515, 5.154], [7.179, 3.528, 18.657], [9.45, 4.824, 7.583], [9.256, 0.728, 8.193], [8.181, 7.773, 7.681], [7.981, 8.925, 5.315], [1.342, 7.133, 12.586], [7.552, 2.349, 11.681], [8.751, 1.072, 5.037], [1.656, 8.255, 13.685], [6.149, 8.052, 9.566], [1.202, 2.724, 9.827], [0.175, 8.947, 17.976], [7.032, 9.26, 23.534], [9.195, 7.178, 14.613], [8.782, 6.676, 22.435], [5.28, 1.424, 22.432], [5.123, 7.839, 18.497], [5.28, 6.673, 22.436], [2.51, 2.386, 15.323], [6.818, 5.13, 19.825], [4.521, 5.748, 15.417], [5.468, 2.388, 18.536], [1.896, 6.464, 20.361], [1.779, 0.055, 23.903], [7.079, 8.597, 18.379], [0.035, 5.267, 21.955], [5.298, 6.493, 20.284], [0.032, 9.263, 23.534], [1.78, 6.674, 22.439], [0.028, 0.016, 21.95], [1.801, 1.101, 20.338], [5.14, 3.862, 20.029], [3.529, 0.012, 21.948], [0.031, 4.01, 23.536], [7.032, 2.537, 22.144], [1.779, 2.861, 23.96], [3.468, 6.476, 18.31], [8.961, 7.627, 18.402], [5.171, 1.23, 20.244], [5.248, 7.701, 13.593], [8.782, 8.111, 23.962], [8.583, 6.252, 19.998], [5.28, 0.053, 23.905], [7.144, 10.069, 19.885], [0.032, 7.793, 22.144], [6.237, 6.035, 17.993], [4.534, 3.906, 17.501], [8.779, 0.053, 23.909], [3.47, 10.461, 19.805], [8.782, 1.425, 22.434], [3.531, 9.26, 23.533], [0.134, 10.386, 19.917], [1.781, 8.114, 23.963], [3.397, 9.025, 18.284], [7.037, 0.888, 18.374], [7.033, 0.01, 21.949], [3.53, 7.786, 22.147], [4.297, 0.322, 15.506], [1.72, 9.102, 20.138], [0.223, 8.505, 14.391], [3.526, 5.054, 19.786], [0.03, 2.544, 22.141], [8.782, 2.229, 18.43], [1.648, 10.434, 16.196], [7.032, 7.787, 22.145], [8.778, 5.302, 23.906], [1.854, 7.72, 18.715], [8.794, 1.09, 20.293], [9.57, 3.576, 19.547], [5.281, 2.861, 23.959], [3.527, 5.26, 21.953], [0.275, 5.022, 19.856], [7.0, 4.709, 15.749], [7.028, 5.261, 21.951], [3.53, 2.538, 22.145], [5.279, 5.302, 23.908], [3.53, 4.009, 23.536], [8.782, 2.861, 23.962], [1.778, 1.426, 22.431], [6.394, 0.873, 13.701], [5.281, 8.112, 23.959], [7.031, 4.008, 23.534], [1.781, 5.304, 23.915], [3.682, 1.258, 18.051], [3.995, 1.481, 13.524], [5.508, 5.359, 12.097], [8.985, 9.075, 19.936], [1.92, 4.0, 19.518], [5.229, 8.239, 16.421], [4.383, 7.467, 15.122], [0.214, 6.426, 18.405], [2.994, 1.086, 16.394], [5.537, 5.051, 16.661], [10.496, 1.036, 18.2], [0.34, 3.481, 14.113], [5.239, 9.226, 20.0], [1.328, 0.3, 10.792], [2.101, 2.188, 12.449], [8.096, 2.883, 14.194], [7.671, 6.793, 13.011], [7.629, 8.807, 14.438], [0.046, 10.355, 16.827], [9.029, 0.077, 16.134], [6.492, 2.241, 16.326], [6.7, 10.313, 15.954]]}, "structure_after_r2SCAN": {"cell_angstrom": [10.5, 10.5, 29.0], "elements": "Si O Si Si Si O O O O Si O O Si O O O O O Si O O Si O O Si Si O Si O Si O O O O Si O O Si O Si O O O Si Si O Si Si Si O Si O O O Si O O O O O O O O Si O O O O O Si O O O Hf Hf Hf Hf Hf Hf O Hf O Hf O O O O O Hf Hf O O O O Hf O O O Hf O O O O O Hf O O O O Hf Hf Hf Hf O O O O O O O O Hf O Hf O O O Hf O O O O Hf O O O O Hf O Hf O O Hf O O La La O O O Ge O Ge Ge O La O O O O O O Ge O O La", "tags": "1111011000111011111000110010011000100100011110010011110001100100001101111212212111112121222112222111121212112122121122111121122111221122222212221111111111111111111111", "positions_angstrom": [[6.8, 9.403, 10.418], [6.604, 9.291, 11.993], [6.776, 8.319, 13.264], [2.295, 7.259, 9.319], [8.864, 7.868, 6.196], [10.108, 2.068, 11.788], [1.555, 6.124, 10.198], [5.533, 2.681, 6.533], [7.373, 4.471, 5.894], [2.384, 2.802, 8.749], [9.013, 3.323, 16.533], [9.124, 3.851, 10.135], [7.616, 3.494, 15.729], [10.433, 10.126, 8.424], [2.511, 8.478, 10.343], [8.817, 1.278, 9.627], [8.334, 8.871, 10.045], [3.648, 1.956, 9.472], [7.708, 7.594, 9.18], [9.747, 3.645, 5.245], [7.304, 3.575, 8.338], [9.928, 2.061, 5.625], [9.972, 5.633, 14.681], [8.759, 7.585, 16.524], [4.35, 5.27, 8.653], [6.373, 3.944, 7.044], [2.397, 9.599, 12.812], [0.784, 9.171, 7.412], [3.167, 4.187, 8.534], [1.761, 5.865, 11.825], [3.311, 5.647, 12.199], [6.188, 0.344, 5.515], [8.029, 0.079, 7.36], [1.421, 7.861, 8.098], [1.135, 1.888, 11.216], [2.064, 2.247, 7.286], [4.922, 0.519, 7.867], [6.923, 2.436, 13.156], [10.311, 8.581, 6.275], [8.949, 4.845, 6.026], [3.718, 6.763, 8.733], [0.806, 4.689, 12.31], [5.605, 3.386, 13.044], [8.475, 4.603, 8.884], [4.675, 0.705, 9.474], [1.906, 10.106, 6.729], [2.13, 1.106, 6.152], [8.88, 2.396, 10.775], [5.07, 1.144, 6.367], [5.334, 5.141, 7.385], [2.52, 9.81, 11.183], [3.985, 10.433, 10.801], [6.219, 0.345, 9.947], [7.974, 6.032, 9.521], [7.746, 10.481, 5.754], [3.649, 1.097, 5.569], [9.071, 6.394, 5.521], [5.223, 4.982, 9.969], [2.659, 8.028, 14.886], [9.815, 1.931, 7.254], [0.899, 1.515, 5.154], [7.177, 3.87, 18.636], [9.45, 4.824, 7.583], [9.256, 0.728, 8.193], [8.181, 7.773, 7.681], [7.981, 8.925, 5.315], [1.309, 7.247, 12.586], [7.557, 2.382, 11.67], [8.751, 1.072, 5.037], [1.617, 8.383, 13.672], [6.174, 8.079, 9.599], [1.198, 2.748, 9.821], [0.147, 9.282, 17.969], [7.041, 9.634, 23.512], [9.151, 7.361, 14.628], [8.791, 7.05, 22.413], [5.288, 1.798, 22.411], [5.134, 8.18, 18.487], [5.288, 7.047, 22.414], [2.494, 2.626, 15.31], [6.829, 5.471, 19.804], [4.501, 6.011, 15.413], [5.472, 2.729, 18.509], [1.92, 6.836, 20.342], [1.787, 0.429, 23.882], [7.085, 8.957, 18.341], [0.044, 5.641, 21.934], [5.311, 6.857, 20.261], [0.04, 9.636, 23.513], [1.788, 7.048, 22.418], [0.036, 0.39, 21.929], [1.8, 1.459, 20.312], [5.156, 4.225, 20.018], [3.537, 0.386, 21.927], [0.04, 4.384, 23.515], [7.04, 2.911, 22.123], [1.787, 3.235, 23.938], [3.47, 6.825, 18.284], [8.963, 7.963, 18.405], [5.18, 1.59, 20.228], [5.191, 7.951, 13.573], [8.79, 8.485, 23.94], [8.585, 6.618, 20.006], [5.288, 0.426, 23.884], [7.149, 10.422, 19.867], [0.04, 8.167, 22.123], [6.237, 6.355, 17.979], [4.529, 4.238, 17.503], [8.787, 0.427, 23.888], [3.481, 10.812, 19.789], [8.79, 1.799, 22.413], [3.54, 9.634, 23.511], [0.134, 10.743, 19.893], [1.789, 8.488, 23.942], [3.42, 9.372, 18.286], [7.061, 1.23, 18.351], [7.041, 0.384, 21.927], [3.538, 8.16, 22.126], [4.293, 0.573, 15.508], [1.714, 9.46, 20.103], [0.185, 8.668, 14.363], [3.541, 5.413, 19.764], [0.039, 2.918, 22.12], [8.781, 2.593, 18.425], [1.672, 10.674, 16.249], [7.04, 8.161, 22.124], [8.786, 5.676, 23.885], [1.861, 8.073, 18.684], [8.808, 1.47, 20.277], [9.571, 3.967, 19.506], [5.289, 3.234, 23.937], [3.535, 5.634, 21.931], [0.299, 5.382, 19.844], [6.995, 5.002, 15.719], [7.037, 5.635, 21.929], [3.538, 2.911, 22.124], [5.287, 5.676, 23.887], [3.538, 4.383, 23.515], [8.791, 3.235, 23.94], [1.786, 1.8, 22.409], [6.39, 1.044, 13.724], [5.29, 8.486, 23.938], [7.039, 4.382, 23.513], [1.789, 5.678, 23.894], [3.696, 1.58, 18.031], [3.983, 1.649, 13.483], [5.484, 5.534, 12.058], [8.98, 9.437, 19.941], [1.935, 4.368, 19.498], [5.202, 8.51, 16.399], [4.349, 7.723, 15.11], [0.23, 6.779, 18.408], [2.998, 1.349, 16.387], [5.546, 5.36, 16.647], [10.462, 1.36, 18.149], [0.322, 3.659, 14.164], [5.256, 9.581, 19.989], [1.356, 0.337, 10.764], [2.086, 2.258, 12.426], [8.042, 3.11, 14.166], [7.61, 6.946, 13.041], [7.574, 8.974, 14.473], [0.038, 10.663, 16.792], [9.075, 0.37, 15.999], [6.436, 2.546, 16.312], [6.715, 10.566, 15.952]]}, "run_times": ["melt and quench of 2 cells with the learned potential PET-MAD, 64 runs (166 atoms): 2,904 to 7,029 s each on 4 vCPUs (AMD EPYC, Intel Xeon).", "r²SCAN relaxation, 128 runs (166 atoms): 100 to 1,535 s each on 16 vCPUs (AMD EPYC, Intel Xeon).", "HSE06 single point, 4 runs (166 atoms): 404 to 807 s each on 16 vCPUs (AMD EPYC, Intel Xeon)."]}